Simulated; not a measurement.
{"formula": "TlNpS2Cl", "space_group": "P2_1/m", "property": "band gap", "method": {"name": "HSE06, without phonons or spin–orbit coupling", "program": "dft", "known_error": "We have no test on such magnets, and in our tests on four magnetic dioxides of actinides HSE06 missed the measured gap by 0.3 eV on average."}, "notes": ["Whether the gap is direct is judged in the zone of the magnetic cell, which is twice as large as the crystal's primitive cell and folds its bands.", "Spin–orbit coupling, which is left out, splits a partly filled f shell, and may change this gap markedly.", "The remaining notes are on the crystal's structure and ground state.", "A partly filled 5f shell has several states in r²SCAN, and a calculation can end in one that is up to 0.1 eV per atom above the lowest, with another gap and another ranking of the magnetic orders.", "The ground state's moments on neptunium are the spins alone, without the orbital moments that spin–orbit coupling brings. The real moments on neptunium, and their order, may be quite different, or they may vanish.", "r²SCAN puts the filled 5f levels of neptunium too high and the empty ones too low, so the real gap may be much wider than r²SCAN's.", "r²SCAN+rVV10 can choose the wrong magnetic order, or give one to a crystal that really has none."], "caution": "Some of these results are doubtful; see the notes after them.", "values": {"band_gap_eV": 2.17, "gap_type": "indirect, but nearly direct", "least_direct_gap_eV": 2.19, "band_gap_with_spin_orbit_eV": null}, "structure": {"cell": {"a": 8.414, "b": 4.007, "c": 8.85, "beta": 104.75}, "sites": [["Tl", "2e", 0.1843, 0.25, 0.2483], ["Np", "2e", 0.6817, 0.25, 0.1593], ["S", "2e", 0.1239, 0.25, 0.8769], ["S", "2e", 0.5409, 0.25, 0.8427], ["Cl", "2e", 0.7857, 0.25, 0.4608]], "relaxed_in": "r²SCAN+rVV10", "starting_structure": "a calculated one from the Alexandria database"}, "ground_state": {"method": "r²SCAN+rVV10", "program": "dft", "energy_above_hull_meV_per_atom": 62, "band_gap_eV": 0.98, "band_gap_with_spin_orbit_eV": 0.84, "magnetic_order": "antiferromagnetic"}, "notes_on_the_results": {"notes": ["HSE06's state is the lower of two that were found with the d or f orbitals filled differently, by 11 meV per atom.", "HSE06 with spin–orbit coupling isn't set up here for magnets. The change that the coupling makes in r²SCAN+rVV10 would leave a gap of 2.03 eV, but what it does to this partly filled shell there needn't hold in HSE06."]}, "run_times": {"this_property": ["HSE06 single point with band energies (20 atoms, 15 k-points, bands at 10 k-points, spin-polarised): 9.8 min on 16 vCPUs (AMD EPYC).", "HSE06 single point with band energies (20 atoms, 15 k-points, bands at 10 k-points, spin-polarised): 6.0 min on 32 vCPUs (AMD EPYC).", "PBEsol+U single point, 2 runs (20 atoms, 6 k-points, spin-polarised): 32 to 92 s each on 4 vCPUs (AMD EPYC).", "PBEsol+U search for the lowest filling of the orbitals (20 atoms, 6 k-points, spin-polarised, light settings): 79 s on 4 vCPUs (AMD EPYC).", "Together these used 6.0 vCPU-hours."]}}